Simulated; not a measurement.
{"formula": "Li2B4O7", "space_group": "I4_1cd", "property": "relaxed structure and ground state", "method": {"name": "rev-vdW-DF2", "program": "VASP 6.6.1", "in_general": "The crystal is relaxed with density functional theory in VASP, a plane-wave PAW code, using rev-vdW-DF2, a nonlocal van der Waals functional, with spin. DFT starts from a learned potential's guess (PET-MAD or PET-OMat) where that lies near the starting structure, and from the starting structure too where the guess goes far. A few collinear magnetic orders are tried wherever a moment survives, and the relaxation keeps the starting symmetry unless such an order lowers it. All this is at 0 K, for perfectly ordered crystals, without zero-point energy, spin–orbit coupling or a Hubbard U. VASP gives the energies, forces and stresses, and our own optimiser moves the atoms and the cell, with the stress corrected for the finite cutoff."}, "values": {"volume_Å3_per_atom": 8.98, "density_g_per_cm3": 2.4, "formation_energy_eV_per_atom": -2.537, "band_gap_eV": 5.91, "least_direct_gap_eV": 5.98, "magnetic_order": "none"}, "structure": {"cell": {"a": 9.476, "c": 10.407}, "sites": [["Li", "16b", 0.1531, 0.1687, 0], ["B", "16b", 0.0538, 0.1124, 0.7371], ["B", "16b", 0.0873, 0.3319, 0.6061], ["O", "8a", 0, 0, 0.1559], ["O", "16b", 0.0565, 0.3428, 0.086], ["O", "16b", 0.0668, 0.1788, 0.3111], ["O", "16b", 0.1391, 0.2185, 0.6713]], "relaxed_in": "rev-vdW-DF2", "starting_structure": "a measured one from the Crystallography Open Database", "before_relaxation": {"space_group": "I4_1cd", "cell": {"a": 9.479, "c": 10.29}, "sites": [["Li", "16b", 0.1497, 0.1651, 0], ["B", "16b", 0.0537, 0.1125, 0.7316], ["B", "16b", 0.0861, 0.3319, 0.5999], ["O", "8a", 0, 0, 0.1492], ["O", "16b", 0.0568, 0.3438, 0.0803], ["O", "16b", 0.0671, 0.1776, 0.3054], ["O", "16b", 0.1372, 0.2183, 0.6645]]}}, "measured": ["Measured at an unlisted temperature: a = 9.479 Å and c = 10.290 Å (Muradyan et al., Kristallografiya 34, 1400, 1989; COD 1511473). The relaxed volume is 1.1% larger. In the measured cell, the relaxed fractional coordinates put every atom within 0.08 Å of its measured place."], "notes_on_the_results": {"notes": ["Relaxed Li₂B₄O₇: space group I4_1cd, 52 atoms in the primitive cell, 8.98 Å³ per atom, 2.40 g/cm³", "Neighbours: Li has 5 O (4 at 1.97 to 2.09 and 1 at 2.70 Å) [2 more O at 2.86 to 2.87 Å]. B1 has 4 O at 1.45 to 1.52 Å. B2 has 3 O (1 at 1.36 and 2 at 1.38 Å). O1 has 2 B at 1.45 Å (109° apart) and 2 Li at 2.70 Å. O2 has 2 B at 1.38 and 1.52 Å (120° apart) and 2 Li at 2.01 and 2.09 Å. O3 and O4 have 2 B at 1.36 to 1.51 Å (116 to 125° apart) and 1 Li at 1.97 to 2.09 Å. The shortest Li–B distance is 2.66 Å and Li–Li 3.11 Å.", "Formation energy: −2.537 eV per atom, from bcc Li (space group Im-3m), α-rhombohedral B (space group R-3m) and O₂ molecules.", "Magnetism: no moments survive from a start with parallel spins.", "Band gap (rev-vdW-DF2): 5.91 eV, indirect, from the zone-boundary point k = (0, 0, 1) to Γ. The least direct gap is 5.98 eV, at Γ. Here k is in the reciprocal axes of the conventional cell."]}, "run_times": {"this_calculation": ["The learned potential PET-MAD, first guess at the structure, which DFT may not use (52 atoms): 11 s on 4 vCPUs (Intel Xeon).", "VASP, rev-vdW-DF2 single point, 2 runs (52 atoms): 2.4 min (16 k-points, spin-polarised, light settings) and 3.4 min (75 k-points) on 32 vCPUs.", "The learned potential PET-OMat, finite-difference Hessian to precondition DFT's relaxation (52 atoms): 18 s on 4 vCPUs (AMD EPYC).", "VASP, rev-vdW-DF2 relaxation (52 atoms, 16 k-points, 3 steps): 2.3 min on 32 vCPUs (AMD EPYC).", "VASP, rev-vdW-DF2 single point with band energies (52 atoms, 3×3×3 k-mesh, bands at 49 k-points): 7.9 min on 32 vCPUs (AMD EPYC).", "Together these used 8.5 vCPU-hours."]}}